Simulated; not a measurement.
{"formula": "Rb2NaRhF6", "space_group": "Fm-3m", "property": "band gap under pressure", "method": {"name": "r²SCAN, from cells of slightly less and more volume with the shape and atoms relaxed, at 0 K", "program": "dft", "known_error": "In our tests of r²SCAN on nine mostly stiff crystals without moments, the gap's dE/d ln V was on average 1.0 eV from the measured one and its dE/dP 7 meV per GPa, though a soft crystal's error per GPa can be many times that."}, "notes": ["The remaining notes are on the crystal's structure and ground state.", "In our tests on compounds of Rh, Ir, Pd, Pt or Au with oxygen or a halogen, the gap in r²SCAN was typically 30 to 50% narrower than HSE06's, which may itself be too wide."], "values": {"gap_slope_with_pressure_meV_per_GPa": 25.0, "gap_slope_with_log_volume_eV": -1.22, "least_direct_gap_slope_with_log_volume_eV": -1.22, "hydrostatic_bulk_modulus_GPa": 49.1}, "structure": {"cell": {"a": 8.467}, "sites": [["Rb", "8c", 0.25, 0.25, 0.25], ["Na", "4a", 0, 0, 0], ["Rh", "4b", 0.5, 0.5, 0.5], ["F", "24e", 0.2653, 0, 0]], "relaxed_in": "r²SCAN", "starting_structure": "a measured one from the Crystallography Open Database"}, "ground_state": {"method": "r²SCAN", "program": "dft", "energy_above_hull_meV_per_atom": 0, "band_gap_eV": 2.6, "magnetic_order": "none"}, "notes_on_the_results": {"notes": ["With 2% less and more volume (steps of 0.02 in ln V), and the shape and atoms relaxed, the pressure changes by +1.04 and −0.92 GPa, which is a bulk modulus of 49.1 GPa.", "The r²SCAN gap changes by +26 meV when squeezed and by −23 meV when stretched, so dE/d ln V is −1.22 eV and dE/dP is 25.0 meV per GPa.", "The gap stays direct, so the least direct gap has nearly the same slope."]}, "run_times": {"this_property": ["r²SCAN relaxation in a fixed cell, 3 runs (10 atoms, 7×7×7 k-mesh): from 15 s (2 steps) to 19 s (3 steps) on 4 vCPUs (AMD EPYC), summing to 53 s.", "r²SCAN single point with band energies, 3 runs (10 atoms, 4×4×4 k-mesh): from 10 s (bands at 23 k-points) to 10 s (bands at 24 k-points) on 4 vCPUs (AMD EPYC), summing to 30 s.", "Together these used 5.5 vCPU-minutes."]}}